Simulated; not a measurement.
{"series": "Loss of OiPr from M(NMe2)2(OiPr)2 as a radical, in the gas", "what_changes": "the central atom, M", "about": "These values are gathered from the members' own records, and the series may have further members that aren't given here. A pair of members is compared in the methods that have both. The methods disagree on it if two put it in opposite orders, each by more than any stated margin, and it's otherwise too close to tell if one is within that margin. Signs are counted likewise. A percentage is null where the mean size is within the margin. Agreement between methods doesn't show that they're right.", "quantities": [{"quantity": "the reaction's enthalpy at 298 K, in kJ/mol", "methods_and_checks": [{"for": ["Ti(NMe2)2(OiPr)2", "Zr(NMe2)2(OiPr)2", "Hf(NMe2)2(OiPr)2"], "about": "Single points, in Gaussian bases, on PBE0-D3(BJ) structures, with shared vibrational and spin–orbit terms. CCSD(T) is in a triple-zeta basis, with MP2's correction to quadruple zeta. A member may never have been made. The check that follows covers only the members that are marked as within it. On 30 measured transition metals' bond enthalpies (nearly all to F, Cl or methyl, and none of them to Zr or Hf), ωB97M-V is off by a mean of 18 kJ/mol (4.8%), and passes the marks that were set beforehand."}, {"for": ["Si(NMe2)2(OiPr)2", "Ge(NMe2)2(OiPr)2", "Sn(NMe2)2(OiPr)2"], "about": "Single points, in Gaussian bases, on PBE0-D3(BJ) structures, with shared vibrational and spin–orbit terms. CCSD(T) is in a triple-zeta basis, with MP2's correction to quadruple zeta. A member may never have been made. The check that follows covers only the members that are marked as within it. On 36 measured main-group bond enthalpies (nearly all to H, halogens or alkyls, and none of them to Ga or In), ωB97M-V is off by a mean of 10 kJ/mol (3.1%), and passes the marks that were set beforehand."}], "members": [{"member": "Ti(NMe2)2(OiPr)2", "note": "ωB97M-V's reaction energy is 32 kJ/mol below CCSD(T)'s 462 (both electronic), so the main value is unsure.", "ωB97M-V": 418.7, "PBE0-D3(BJ)": 415.0, "r²SCAN-D4": 431.7, "ωB97M(2)": 441.7, "CCSD(T)": 451.1}, {"member": "Zr(NMe2)2(OiPr)2", "ωB97M-V": 487.1, "PBE0-D3(BJ)": 466.1, "r²SCAN-D4": 461.1, "ωB97M(2)": 489.2, "CCSD(T)": 492.1}, {"member": "Hf(NMe2)2(OiPr)2", "ωB97M-V": 509.3, "PBE0-D3(BJ)": 485.4, "r²SCAN-D4": 482.1, "ωB97M(2)": 511.5, "CCSD(T)": 518.5}, {"member": "Si(NMe2)2(OiPr)2", "ωB97M-V": 527.7, "PBE0-D3(BJ)": 491.6, "r²SCAN-D4": 483.0, "ωB97M(2)": 524.4, "CCSD(T)": 527.3}, {"member": "Ge(NMe2)2(OiPr)2", "ωB97M-V": 389.5, "PBE0-D3(BJ)": 366.8, "r²SCAN-D4": 350.4, "ωB97M(2)": 399.2, "CCSD(T)": 405.8}, {"member": "Sn(NMe2)2(OiPr)2", "ωB97M-V": 321.0, "PBE0-D3(BJ)": 291.8, "r²SCAN-D4": 271.8, "ωB97M(2)": 327.1, "CCSD(T)": 328.8}], "agreement": {"margin": 4.0, "all methods": {"on_each_member's_sign": {"agree": 6, "disagree": 0}, "on_each_pair's_order": {"agree": 14, "disagree": 0, "too_close_to_tell": 1}}, "PBE0-D3(BJ) against ωB97M-V": {"on_each_member's_sign": {"agree": 6, "disagree": 0}, "on_each_pair's_order": {"agree": 15, "disagree": 0}, "mean_difference": -22.8, "mean_absolute_difference_as_percent_of_the_mean_size": 5.1, "mean_absolute_difference_in_changes_between_members_as_percent_of_their_mean_size": 12.9}, "r²SCAN-D4 against ωB97M-V": {"on_each_member's_sign": {"agree": 6, "disagree": 0}, "on_each_pair's_order": {"agree": 14, "disagree": 0, "too_close_to_tell": 1}, "mean_difference": -28.9, "mean_absolute_difference_as_percent_of_the_mean_size": 7.5, "mean_absolute_difference_in_changes_between_members_as_percent_of_their_mean_size": 25.9}, "ωB97M(2) against ωB97M-V": {"on_each_member's_sign": {"agree": 6, "disagree": 0}, "on_each_pair's_order": {"agree": 15, "disagree": 0}, "mean_difference": 6.63, "mean_absolute_difference_as_percent_of_the_mean_size": 1.7, "mean_absolute_difference_in_changes_between_members_as_percent_of_their_mean_size": 10.8}, "CCSD(T) against ωB97M-V": {"on_each_member's_sign": {"agree": 6, "disagree": 0}, "on_each_pair's_order": {"agree": 15, "disagree": 0}, "mean_difference": 11.7, "mean_absolute_difference_as_percent_of_the_mean_size": 2.7, "mean_absolute_difference_in_changes_between_members_as_percent_of_their_mean_size": 13.6}}}, {"quantity": "the length of the bond that breaks, in Å", "methods_and_checks": ["Relaxed in PBE0-D3(BJ), in the DFT code. On 33 measured gas-phase bond lengths, PBE0-D3(BJ) is off by a mean of 0.009 Å (0.5%), and passes the marks that were set beforehand."], "members": [{"member": "Ti(NMe2)2(OiPr)2", "PBE0-D3(BJ)": 1.805}, {"member": "Zr(NMe2)2(OiPr)2", "PBE0-D3(BJ)": 1.938}, {"member": "Hf(NMe2)2(OiPr)2", "PBE0-D3(BJ)": 1.926}, {"member": "Si(NMe2)2(OiPr)2", "PBE0-D3(BJ)": 1.644}, {"member": "Ge(NMe2)2(OiPr)2", "PBE0-D3(BJ)": 1.772}, {"member": "Sn(NMe2)2(OiPr)2", "PBE0-D3(BJ)": 1.972}]}]}